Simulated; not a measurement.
{"formula": "Ba2Mg3Si4", "space_group": "C2/m", "property": "surface energy and work function", "of": {"face": "(0 1 0)", "termination": "Ba2Mg3Si4, with Ba2Mg3Si4 at 2.31 Å beneath it as cut"}, "method": {"name": "r²SCAN on a slab", "program": "dft", "known_error": "In our r²SCAN tests, work functions were 0.2 eV too low on average and up to 0.7 (37 faces of 16 crystals), and five elements' mean surface energies within 21% of measurement; compounds' are untested."}, "notes": ["The surface stress is rough: in our test on one face of a metal, it went from 0.8 to 1.9 N/m with the mesh and the thickness.", "The cut breaks 16.9 Ba–Si (3.42 to 3.57 Å), 8.5 Mg–Si (2.76 to 2.86 Å), 6.4 Ba–Mg (3.62 to 3.76 Å) and 5.3 Mg–Mg (3.27 to 3.30 Å) bonds per nm², for the two new faces together.", "The slab is bare and stoichiometric. A learned potential (PET-OMat) chose its cut and starting positions, from which r²SCAN relaxed it. A reconstruction may have been missed, and no other thickness was tried."], "values": {"surface_energy_J_per_m2": 0.93, "work_function_eV": 3.3, "tensile_surface_stress_averaged_over_directions_N_per_m": 0.4, "outer_atoms_move_out_from_slab_middle_A": {"Ba": 0.04, "Mg": {"least": -0.06, "greatest": 0.06}, "Si": -0.11}}, "structure": {"cell": {"a": 12.092, "b": 4.628, "c": 15.677, "beta": 94.85}, "sites": [["Ba", "4i", 0.0596, 0, 0.3654], ["Ba", "4i", 0.1585, 0, 0.0898], ["Mg", "4i", 0.1042, 0, 0.8448], ["Mg", "4i", 0.2192, 0, 0.5688], ["Mg", "4i", 0.3388, 0, 0.2948], ["Si", "4i", 0.2787, 0, 0.7455], ["Si", "4i", 0.401, 0, 0.4702], ["Si", "4i", 0.4407, 0, 0.0577], ["Si", "4i", 0.4754, 0, 0.7954]], "relaxed_in": "r²SCAN", "starting_structure": "a calculated one from the Materials Project", "slab": {"atoms": 90, "thickness_A": 11.6, "surface_cell": {"a": 12.09, "b": 15.68, "gamma": 94.8}}}, "ground_state": {"method": "r²SCAN", "program": "dft", "energy_above_hull_meV_per_atom": 0, "magnetic_order": "none"}, "run_times": {"this_property": ["The learned potential PET-OMat, first guess at the structure, which DFT may not use (18 atoms): 10 s on 4 vCPUs (AMD EPYC).", "The learned potential PET-OMat, screening and relaxations of candidate slabs, 3 runs (at most 112 atoms): from 31 s (1 face) to 5.5 min (15 faces) on 16 vCPUs (AMD EPYC), summing to 6.7 min.", "r²SCAN relaxation in a fixed cell, 4 runs (cell with vacuum, 4 steps): from 65 s (18 atoms, 64 k-points) to 14 min (90 atoms, 9 k-points) on 16 vCPUs, summing to 20 min.", "r²SCAN single point, 7 runs: from 17 s (18 atoms, 144 k-points, cell with vacuum) to 6.1 min (90 atoms, 20 k-points, cell with vacuum) on 16 vCPUs, summing to 14 min.", "Together these used 11 vCPU-hours.", "These runs were for 4 cuts of its faces together."]}}